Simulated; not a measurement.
{"formula": "CoTe6O13", "space_group": "P-1", "property": "relaxed structure and formation energy", "method": {"name": "r²SCAN+U (U = 2.3 eV on Co)", "program": "our DFT code", "known_error": "On oxides and halides with a U in our tests, it missed measured formation enthalpies by 0.03 eV per atom and volumes by 1% on average. Its competing phases and elements may have used any of our builds. Put on one zero, their energies agreed within 0.13 meV per atom in nine of ten, but about one magnetic run in fifty ended in another state."}, "notes": ["A learned potential took the relaxation's first steps, and DFT finished it. No distortion of lower symmetry was looked for, except any that an order of spins or orbitals brings, so the crystal may be unstable against one.", "The values with spin–orbit coupling rest on a further run, with no atom moved and the spins started along c. All the others leave it out. In our tests on six compounds, our DFT code and VASP differed by 0.01 eV per atom on average in the coupling's effect on the formation energy.", "The hull is built from a list of measured and predicted phases of these elements, in the same method. Most of those were relaxed by a learned potential and then loosely by DFT, which in a few left the potential's cell as it was.", "The energies of the metals with a U, and of O₂, F₂ and Cl₂, each have a shift that is fitted to measured formation enthalpies.", "A label such as Te1 counts that element's sites, in the structure's order.", "The crystal's structure is within 0.1 Å of space group R-3.", "The formation energy is relative to Co's fitted energy, trigonal Te and O₂'s fitted energy.", "Our list of phases has no other structure of this formula, so none was compared.", "In our tests on oxides, the gap in r²SCAN with a U missed measured ones by 0.5 eV on average, and was about as often too wide as too narrow.", "r²SCAN+U can choose the wrong magnetic order, or give one to a crystal that really has none.", "With a U, an order of the d orbitals can distort a crystal far more than it really does."], "caution": "Some of these results are doubtful; see the notes after them.", "values": {"formation_energy_eV_per_atom": -1.181, "energy_above_hull_meV_per_atom": 6, "band_gap_eV": 3.21, "gap_is_direct": false, "least_direct_gap_eV": 3.24, "density_g_per_cm3": 5.96, "volume_Å3_per_atom": 14.39, "magnetic_order": "antiferromagnetic", "kind_of_order_is_decided_in_this_method": true, "net_moment_μB_per_formula_unit": 0.0, "formation_energy_with_spin_orbit_eV_per_atom": -1.164, "band_gap_with_spin_orbit_eV": 3.15, "dimensions_of_bonding": 3, "is_polar": false, "nearest_neighbours_Å": {"Te–O": 1.86, "Co–O": 2.06}, "neighbours": {"Co": "6 O at 2.06 to 2.19 Å [CoO₆ octahedron, angles 75 to 100°]", "Te1, Te2, Te3, Te4 and Te6": "4 O at 1.86 to 2.22 Å", "Te5": "4 O (1 at 1.86, 1 at 1.95 and 2 at 2.16 Å)", "O1, O5 and O9": "1 Te at 1.86 to 1.87 Å and 1 Co at 2.06 to 2.10 Å (Te–O–Co 132 to 133°)", "O2 and O12": "2 Te (1 at 1.94 to 1.95 and 1 at 2.18 to 2.19 Å) and 1 Co at 2.16 to 2.19 Å", "O3, O4 and O7": "2 Te at 1.92 to 2.03 Å (137 to 138° apart)", "O6, O8 and O13": "2 Te (1 at 1.86 and 1 at 2.21 to 2.22 Å) (131° apart)", "O10": "2 Te at 1.95 and 2.16 Å and 1 Co at 2.19 Å", "O11": "3 Te (2 at 2.13 and 1 at 2.16 Å)"}, "lowest_mixture_of_other_formulas": [{"formula": "TeO2", "space_group": "P4_32_12", "share_of_atoms": 0.675, "formation_energy_eV_per_atom": -1.155, "structure_is_from": "the Materials Project"}, {"formula": "Co2Te3O8", "space_group": "C2/c", "share_of_atoms": 0.325, "formation_energy_eV_per_atom": -1.256, "structure_is_from": "the Materials Project"}], "energy_above_that_mixture_meV_per_atom": 6}, "measured": ["Measured at 298 K, in space group R-3: a = 10.164 Å and c = 18.981 Å (Irvine et al., Dalton Transactions, 2003; COD 7012734). The relaxed volume is 1.7% larger. The relaxed crystal is less symmetric than the measured one: its cell's shape differs by strains of up to 0.7%, and its atoms are displaced by up to 0.03 Å.", "The measured enthalpy of formation is −1.147 eV per atom, at 298 K, by acid-solution calorimetry, taken here to be of the form with space group R-3 (Majzlan et al., Geochemistry, 2022).", "A measured enthalpy of formation is usually for about 298 K, and from the elements in their standard states. It includes zero-point motion and the heat that the compound and its elements take up from 0 K, which a calculated formation energy leaves out.", "Measured on CoTe6O13 (R-3): formation enthalpy -2213 kJ/mol (at 298 K, by acid-solution calorimetry).", "Measured on CoTe6O13 (R-3): formation enthalpy -2213 kJ/mol, or -1.147 eV per atom (at 298 K, by acid-solution calorimetry).", "Measured on CoTe6O13 (R-3): volume 14.15 Å³/atom (298 K, diffraction)."], "structure": {"cell": {"a": 8.655, "b": 8.704, "c": 8.712, "alpha": 71.67, "beta": 71.95, "gamma": 71.95}, "sites": [["Co", "2i", 0.2429, 0.2452, 0.2425], ["Te", "2i", 0.03, 0.9204, 0.3236], ["Te", "2i", 0.0779, 0.6768, 0.9721], ["Te", "2i", 0.1683, 0.4857, 0.5584], ["Te", "2i", 0.3252, 0.0276, 0.9213], ["Te", "2i", 0.4383, 0.836, 0.5118], ["Te", "2i", 0.4873, 0.5578, 0.1672], ["O", "2i", 0.0468, 0.3805, 0.1331], ["O", "2i", 0.1031, 0.422, 0.3972], ["O", "2i", 0.1117, 0.8754, 0.8018], ["O", "2i", 0.1257, 0.1981, 0.8873], ["O", "2i", 0.1372, 0.0432, 0.3803], ["O", "2i", 0.1975, 0.6992, 0.4466], ["O", "2i", 0.1985, 0.8859, 0.1252], ["O", "2i", 0.2988, 0.5544, 0.804], ["O", "2i", 0.3821, 0.1329, 0.0449], ["O", "2i", 0.3973, 0.1033, 0.4216], ["O", "2i", 0.4134, 0.4118, 0.4122], ["O", "2i", 0.4209, 0.3969, 0.1033], ["O", "2i", 0.448, 0.195, 0.6997]], "relaxed_in": "r²SCAN+U (U = 2.3 eV on Co)", "before_relaxation": {"source": "a measured one from the Crystallography Open Database", "space_group": "R-3", "cell": {"a": 10.164, "c": 18.981}, "sites": [["Co", "6c", 0, 0, 0.244], ["Te", "18f", 0.0619, 0.2325, 0.9093], ["Te", "18f", 0.0819, 0.2375, 0.4049], ["O", "6c", 0, 0, 0.4139], ["O", "18f", 0.0005, 0.2521, 0.5515], ["O", "18f", 0.0519, 0.1942, 0.8131], ["O", "18f", 0.0546, 0.1837, 0.0691], ["O", "18f", 0.0895, 0.8861, 0.3075]]}}, "notes_on_the_results": {"notes": ["The crystal's relaxation began in space group R-3 with 40 atoms in the primitive cell, and didn't keep that symmetry.", "Through its 6 O, Co shares corners with 9 Te. Through their 4 O, Te1, Te2 and Te4 each share corners with 1 Co and 3 Te (Te–O–Te 131 to 138°). Through their 4 O, Te3, Te5 and Te6 each share an edge with 1 Te, and corners with 2 Co and 3 Te (Te–O–Te 119 to 131°).", "The relaxed crystal is itself among the listed phases, and the Materials Project or the COD lists a sample in its space group.", "Occupations of the d shells' natural orbitals, out of 1 for each spin, with U = 2.3 eV on Co: Co, majority 1.00 × 3, 0.99 × 2 and minority 0.99 × 2, 0.10 × 2, 0.04.", "The electrons with a U may settle in several states, and this is the lowest that a search found in this cell. The orbitals with a U have less symmetry than the starting structure, and the atoms were free to follow.", "The band gap is indirect, from the zone-boundary point k = (0, 0.5, 0) to the zone-boundary point k = (0.5, 0.5, 0.5). The least direct gap lies at the zone-boundary point k = (0.5, 0.5, 0.5). Here k is in the reciprocal axes of the conventional cell."]}, "run_times": {"relaxation_and_ground_state": ["The learned potential PET-OMat, first guess at the structure, which DFT may not use (40 atoms): 13 s on 4 vCPUs (AMD EPYC).", "Our DFT code, r²SCAN+U single point (40 atoms, 3×3×3 k-mesh, spin-polarised): 34 s on 16 vCPUs (AMD EPYC).", "Our DFT code, r²SCAN+U search for the lowest filling of the orbitals, 3 runs (40 atoms, spin-polarised, light settings): from 57 s to 11 min (both of those: 8 k-points) on 16 vCPUs (AMD EPYC), summing to 19 min.", "Our DFT code, r²SCAN+U single point, 33 runs: from 15 s (40 atoms, 3×3×3 k-mesh, light settings) to 1.9 min (40 atoms, 3×3×3 k-mesh, spin-polarised) on 16 vCPUs, summing to 23 min.", "Our DFT code, r²SCAN+U relaxation, 5 runs (40 atoms, spin-polarised): from 86 s (3×3×3 k-mesh, 7 steps) to 4.2 min (80 k-points, 2 steps) on 16 vCPUs, summing to 12 min.", "Our DFT code, r²SCAN+U single point with band energies, 3 runs (40 atoms, spin-polarised): from 48 s (12 k-points, bands at 13 k-points) to 3.0 min (80 k-points, bands at 53 k-points) on 16 vCPUs, summing to 6.1 min.", "Our DFT code, r²SCAN+U+SOC single point with band energies (40 atoms, 12 k-points, bands at 13 k-points): 15 min on 16 vCPUs (AMD EPYC).", "Together these used 20 vCPU-hours."]}}